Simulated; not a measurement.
{"formula": "Sb4Se3", "space_group": "R-3m", "property": "Seebeck coefficient against doping and temperature", "of": {"carriers": "holes"}, "method": {"name": "Boltzmann equation at a constant relaxation time, on r²SCAN's bands with spin–orbit coupling and without rVV10", "program": "The DFT code and BoltzTraP2 26.3.1", "known_error": "In our tests on six undoped semimetals at 300 K, it had the wrong sign in four, and missed the measured coefficients by 9 to 177 μV/K. In later tests with the DFT code on ScAs and WSi₂, whose bands overlap by over 1 eV, it had the right signs, and missed their small coefficients by up to 7 μV/K. In our tests on 18 doped crystals with gaps under 1 eV in r²SCAN, it missed 76 measured coefficients by 24 μV/K in the median, and nine in ten by under 100."}, "notes": ["BoltzTraP2 interpolated the bands from 548 k-points that symmetry leaves distinct, and misses further points near the edges by about 3 meV.", "Each mass is that of one parabolic band with as many holes and the same conductivity or Seebeck coefficient. Those are of the holes alone, and count the undoped crystal's own among them.", "The values without an axis are for grains of all orientations side by side.", "While one sign of carrier conducts, the coefficient depends on how the relaxation time changes with energy, and not on its length. The second set of values has scattering in proportion to the density of states, which in doped crystals missed measurements by more, nearly always falling short, and sometimes had the wrong sign.", "The highest power factor is sought among the dopings of 10¹⁷ to 10²¹ per cm³ that give the coefficient the carriers' own sign, and leave the Fermi level within 0.5 eV of the gap.", "Doping only moves the Fermi level in the static crystal's bands, which is crude at 10²¹ per cm³. Phonon drag and polarons are left out, and whether the crystal can be so doped or so heated isn't calculated."], "caution": "Some of these results are doubtful; see the notes after them.", "values": {"net_doping_per_cm3": [1e+18, 1e+19, 1e+20, 1e+21], "seebeck_coefficient_microvolt_per_K": {"300 K": [77, 149, 71, 14], "600 K": [24, 59, 122, 32], "900 K": [0, 13, 94, 52]}, "seebeck_coefficient_with_scattering_by_density_of_states_microvolt_per_K": {"300 K": [114, 84, 7, 1], "600 K": [68, 70, 33, -3], "900 K": [43, 44, 41, -5]}, "seebeck_coefficient_by_axis_microvolt_per_K": {"a": {"300 K": [63, 146, 71, 12], "600 K": [21, 55, 122, 29], "900 K": [1, 13, 93, 48]}, "c": {"300 K": [127, 156, 69, 20], "600 K": [37, 71, 122, 41], "900 K": [-2, 11, 96, 63]}}, "conductivity_over_relaxation_time_1e18_per_ohm_m_s": {"300 K": [1.7, 3.3, 19, 70], "600 K": [6.8, 7.1, 16, 65], "900 K": [14, 14, 18, 60]}, "conductivity_over_relaxation_time_by_axis_1e18_per_ohm_m_s": {"a": {"300 K": [2.0, 3.7, 21, 80], "600 K": [7.8, 8.2, 19, 73], "900 K": [16, 16, 20, 67]}, "c": {"300 K": [1.2, 2.5, 14, 52], "600 K": [4.8, 5.1, 12, 50], "900 K": [10, 10, 13, 47]}}, "undoped_seebeck_coefficient_microvolt_per_K": {"300 K": 52, "600 K": 20, "900 K": -1}, "undoped_seebeck_coefficient_with_scattering_by_density_of_states_microvolt_per_K": {"300 K": 113, "600 K": 68, "900 K": 42}, "undoped_seebeck_coefficient_by_axis_microvolt_per_K": {"a": {"300 K": 36, "600 K": 16, "900 K": 0}, "c": {"300 K": 108, "600 K": 33, "900 K": -3}}, "undoped_conductivity_over_relaxation_time_1e18_per_ohm_m_s": {"300 K": 1.6, "600 K": 6.8, "900 K": 14}, "undoped_conductivity_over_relaxation_time_by_axis_1e18_per_ohm_m_s": {"a": {"300 K": 1.9, "600 K": 7.8, "900 K": 16}, "c": {"300 K": 1.1, "600 K": 4.7, "900 K": 10}}, "undoped_carriers_of_each_sign_per_cm3": {"300 K": 3.4e+18, "600 K": 2.1e+19, "900 K": 5.8e+19}, "fermi_level_below_the_valence_band_top_eV": {"300 K": [0.0, 0.04, 0.15, 0.38], "600 K": [0.01, 0.03, 0.12, 0.38], "900 K": [0.02, 0.03, 0.09, 0.36]}, "conductivity_mass_in_electron_masses": {"300 K": [0.088, 0.095, 0.15, 0.4], "600 K": [0.14, 0.14, 0.18, 0.43], "900 K": [0.21, 0.21, 0.23, 0.47]}, "seebeck_mass_in_electron_masses": {"300 K": [0.35, 0.37, 0.52, 0.45], "600 K": [0.49, 0.5, 0.57, 0.54], "900 K": [0.59, 0.6, 0.62, 0.59]}, "highest_power_factor_over_relaxation_time_1e10_W_per_m_K2_s": {"300 K": 10, "600 K": 26, "900 K": 33}, "doping_at_that_power_factor_per_cm3": {"300 K": 4e+19, "600 K": 2e+20, "900 K": 3e+20}, "seebeck_coefficient_at_that_power_factor_microvolt_per_K": {"300 K": 103, "600 K": 105, "900 K": 100}, "gap_of_these_bands_eV": 0.05}, "structure": {"cell": {"a": 4.119, "c": 40.618}, "sites": [["Sb", "6c", 0, 0, 0.147], ["Sb", "6c", 0, 0, 0.2885], ["Se", "3a", 0, 0, 0], ["Se", "6c", 0, 0, 0.4153]], "relaxed_in": "r²SCAN+rVV10", "starting_structure": "a calculated one from the Alexandria database"}, "ground_state": {"method": "r²SCAN+rVV10", "program": "dft", "energy_above_hull_meV_per_atom": 21, "magnetic_order": "none"}, "notes_on_the_results": {"notes": ["The undoped crystal's own electrons and holes change the coefficient by 10 μV/K or more up to 10¹⁹ per cm³ at 300 K, up to 10²⁰ at 600 K and up to 10²⁰ at 900 K, and the second set's often at heavier doping and lower temperature too. Those values hang on the gap, and on giving electrons and holes the same relaxation time. r²SCAN usually makes a gap too narrow. HSE06 gives these bands a gap of 0.04 eV.", "The bands have a gap of 0.05 eV, against an overlap of 0.15 eV without spin–orbit coupling. A narrow gap or an overlap can change much with the method, and these results with it.", "Within 0.3 eV of their top, the valence bands have maxima at a point near k = (0, 0.13, 0.04) (6 valleys). Here k is in the reciprocal axes of the conventional cell. Valleys with a barrier of under 15 meV between them count as one.", "If the real crystal has a gap, even HSE06 may leave it too narrow or closed, since the structure was relaxed without one, which can move the bonds that set it.", "The undoped values hang on the gap, and the coefficient above all on the assumption that electrons and holes have the same relaxation time. At 900 K the two sets disagree even in its sign, so the bands alone don't settle it.", "The remaining notes are on the crystal's structure and ground state.", "The ground state's bands, in r²SCAN+rVV10, touch or overlap only slightly, and that functional can close a real gap."]}, "run_times": {"this_property": ["r²SCAN single point, 3 runs (7 atoms): from 7 s (64 k-points) to 16 s (432 k-points) on 4 vCPUs (AMD EPYC), summing to 35 s.", "r²SCAN single point with band energies, 4 runs (7 atoms, 128 k-points): from 13 s (bands at 57 k-points) to 18 s (bands at 89 k-points) on 4 vCPUs (AMD EPYC), summing to 60 s.", "r²SCAN single point with band energies (7 atoms, 128 k-points, bands at 442 k-points): 13 s on 16 vCPUs (AMD EPYC).", "r²SCAN+SOC single point with band energies, 4 runs (7 atoms, 98 k-points): from 14 s (bands at 28 k-points) to 72 s (bands at 267 k-points) on 16 vCPUs (AMD EPYC), summing to 2.5 min.", "BoltzTraP2, band interpolation and Boltzmann transport (7 atoms, 7 bands, 548 irreducible k-points): 13 s on 4 vCPUs (Intel Xeon).", "BoltzTraP2, band interpolation and search for valleys (7 atoms, 7 bands, 548 irreducible k-points): 12 s on 4 vCPUs (Intel Xeon).", "Together these used 51 vCPU-minutes."]}}